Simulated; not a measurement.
{"material": "RhGe on 3C-SiC(001)", "family": "contacts to silicon carbide", "design": {"semiconductor": "3C-SiC", "face": "(001)", "contact": "RhGe"}, "name": "RhGe on 3C-SiC(001)", "semiconductor": "3C-SiC", "semiconductor_face": "(001)", "contact": "RhGe", "contact_structure": "MnP type", "contact_space_group": "Pnma", "spin": "none, so any magnetic order is left out", "terminating_element": null, "segregated_element": null, "method": "Periodic cells of alternating semiconductor and contact, each with two interfaces and its own orientation of the contact, which takes the strain. The learned potential PET-MAD chose each cell's endings and arrangement. Our DFT code then relaxed all but the semiconductor's middle in r²SCAN (PAW, 480 eV). A barrier joins r²SCAN's Fermi level to the bulk's HSE06 band edges through the electrostatic potential in that middle, with spin–orbit coupling in the valence edge. It and the interface energy are means of the cell's two interfaces. The interface energy is against the bulk semiconductor and the strained contact, whose strain energy is the learned potential's, at the chemical potentials given, and against the pure element for any added atoms. A relaxation has settled once its forces are under 0.12 eV/Å and the next step promises under 0.03 eV, or once they are under 0.35 eV/Å and two steps have gained under 0.03 eV.", "check_against_measurements": {"summary": "This method failed its comparison with measurements on such contacts. Against 8 published barriers of cleanly laid or reacted contacts on bare 6H-SiC, it was 0.39 eV off (root mean square), and 0.18 eV too high on average. Seven more, on oxygen-covered 3C-SiC, were 0.71 eV too low. Over all 15, the difference between two contacts was 0.51 eV off, which is worse than the 0.41 eV of predicting none, and had the right sign in only 12 of 23 pairs that differ by 0.2 eV or more. Most compounds, and interface energies, are unchecked. The calculated gaps are 0.11 to 0.14 eV under the measured ones in Hara's thesis (Kyoto University). So these values are this method's, and aren't known to be a real contact's.", "properties": {}}, "notes": ["every interface is clean and at 0 K; the search lets the outer 3 to 4 Å of each crystal mix, which for a reactive metal can take up most or all of the contact, as that may be only 11 Å thick", "the search is short and can miss the lowest arrangement, and the barriers have no image lowering or band bending", "the k-mesh is shifted to leave out the zone's centre, so states at a band's very edge aren't sampled; a negative barrier means that the Fermi level lies in the band, and its size is rough", "VASP supplied the band edges' small steps from the k-mesh to the true extrema, and the spin–orbit shift"], "caution": "Some of these results are doubtful; see the notes after them.", "electron_barrier_eV": 0.58, "hole_barrier_eV": 1.65, "hse06_band_gap_eV": 2.22, "interface_energy_J_per_m2": 1.33, "values_are": "means over the cells", "cells_without_a_result": 0, "barrier_standard_error_eV": 0.19, "barrier_standard_error_is": "from the difference between a cell's two interfaces", "chemical_potentials_against_the_elements_eV": {"Si": -0.36, "C": -0.36, "Rh": -0.56, "Ge": -0.56}, "cells": [{"contact_face": "(101)", "contact_strains_percent": [5.5, -5.2], "area_angstrom2": 56.9, "formula": "C66Ge23Rh25Si72", "electron_barrier_eV": 0.64, "hole_barrier_eV": 1.58, "interface_energy_J_per_m2": 1.43, "rough_electron_barriers_at_the_semiconductors_upper_and_lower_faces_from_the_field_in_its_middle_eV": [0.74, 0.54], "k_mesh": [4, 4, 1], "largest_force_eV_per_angstrom": 0.118, "relaxation_settled": true, "thickest_mixed_layer_angstrom": 0.0, "contact_atoms": 48, "contact_atoms_over_3.6_angstrom_from_the_semiconductors": 32, "structure_from_the_learned_potential": {"lattice_angstrom": [[3.079, 6.157, 0.0], [-6.157, 6.157, 0.0], [0.657, -3.283, 38.904]], "species": ["Ge", "Rh", "Ge", "Rh", "Rh", "Rh", "Ge", "Ge", "Ge", "Ge", "Rh", "Ge", "Rh", "Ge", "Rh", "Rh", "Si", "Si", "Si", "Si", "Si", "Si", "C", "C", "C", "C", "C", "C", "Si", "Si", "Si", "Si", "Si", "Si", "C", "C", "C", "C", "C", "C", "Si", "Si", "Si", "Si", "Si", "Si", "C", "C", "C", "C", "C", "C", "Si", "Si", "Si", "Si", "Si", "Si", "C", "C", "C", "C", "C", "C", "Si", "Si", "Si", "Si", "Si", "Si", "C", "C", "C", "C", "C", "C", "Si", "Si", "Si", "Si", "Si", "Si", "C", "C", "C", "C", "C", "C", "Si", "Si", "Si", "Si", "Si", "Si", "C", "C", "C", "C", "C", "C", "Si", "Si", "Si", "Si", "Si", "Si", "C", "C", "C", "C", "C", "C", "Si", "Si", "Si", "Si", "Si", "Si", "C", "C", "C", "C", "C", "C", "Si", "Si", "Si", "Si", "Si", "Si", "C", "C", "C", "C", "C", "C", "Si", "Si", "Si", "Si", "Si", "Si", "C", "C", "C", "C", "C", "C", "Si", "Si", "Si", "Si", "Si", "Si", "Rh", "Rh", "Rh", "Rh", "Rh", "Ge", "Ge", "Ge", "Ge", "Ge", "Rh", "Rh", "Rh", "Rh", "Ge", "Ge", "Rh", "Rh", "Rh", "Rh", "Ge", "Ge", "Ge", "Ge", "Ge", "Ge", "Ge", "Ge", "Rh", "Rh", "Rh", "Rh"], "cartesian_positions_angstrom": [[2.108, 6.677, -17.14], [-4.817, 5.807, -17.097], [0.83, 3.561, -16.747], [-0.257, 5.725, -17.016], [-2.98, 9.059, -16.888], [-1.521, 2.846, -16.894], [-2.567, 5.045, -16.393], [-0.717, 7.994, -16.272], [-3.726, 7.262, -15.273], [-2.611, 10.886, -15.116], [-0.161, 0.94, -14.763], [0.878, 5.611, -14.666], [-4.497, 9.377, -14.384], [-1.772, 3.245, -14.405], [-1.681, 6.06, -14.363], [-1.646, 8.919, -14.252], [0.157, 3.079, -12.606], [-5.724, 6.24, -12.558], [-3.24, 6.149, -12.527], [-0.216, 9.215, -12.489], [-3.096, 9.245, -12.468], [-0.245, 6.155, -12.516], [-3.067, 10.839, -11.471], [-0.022, 4.615, -11.481], [0.035, 1.578, -11.456], [0.001, 7.675, -11.447], [-3.1, 4.588, -11.428], [-3.087, 7.698, -11.39], [-1.518, 1.536, -10.387], [1.541, 4.653, -10.392], [-1.552, 4.595, -10.367], [-1.552, 10.784, -10.333], [-1.551, 7.688, -10.328], [-4.614, 7.723, -10.318], [1.539, 6.17, -9.28], [-1.538, 3.066, -9.277], [-1.539, 6.138, -9.265], [1.543, 3.119, -9.266], [-1.543, 9.237, -9.253], [-4.623, 6.167, -9.246], [0.003, 6.157, -8.177], [0.0, 3.089, -8.177], [0.004, 9.234, -8.172], [3.072, 6.162, -8.168], [-3.078, 6.156, -8.165], [-3.082, 9.246, -8.165], [0.0, 1.548, -7.085], [-0.001, 7.696, -7.084], [0.0, 4.622, -7.082], [-3.08, 7.7, -7.081], [-3.077, 4.616, -7.08], [-3.081, 10.782, -7.075], [-1.539, 1.542, -5.992], [-1.539, 7.698, -5.99], [-4.619, 7.699, -5.989], [-1.538, 4.619, -5.989], [-1.539, 10.776, -5.988], [1.538, 4.622, -5.987], [-1.54, 3.08, -4.901], [-1.54, 6.158, -4.902], [-1.54, 9.237, -4.901], [-4.618, 6.159, -4.901], [1.539, 3.081, -4.901], [1.539, 6.161, -4.901], [3.079, 6.157, -3.81], [0.0, 3.079, -3.81], [0.0, 6.157, -3.81], [0.0, 9.236, -3.81], [-3.079, 6.157, -3.81], [-3.079, 9.236, -3.81], [0.0, 1.539, -2.721], [0.0, 4.618, -2.721], [0.0, 7.696, -2.721], [-3.079, 4.618, -2.721], [-3.079, 7.696, -2.721], [-3.079, 10.775, -2.721], [-1.539, 10.775, -1.633], [-4.618, 7.696, -1.633], [1.539, 4.618, -1.633], [1.539, 7.696, -1.633], [-1.539, 4.618, -1.633], [-1.539, 7.696, -1.633], [-4.618, 6.157, -0.544], [1.539, 3.079, -0.544], [1.539, 6.157, -0.544], [-1.539, 3.079, -0.544], [-1.539, 6.157, -0.544], [-1.539, 9.236, -0.544], [0.0, 9.236, 0.544], [-3.079, 6.157, 0.544], [-3.079, 9.236, 0.544], [3.079, 6.157, 0.544], [0.0, 3.079, 0.544], [0.0, 6.157, 0.544], [-3.079, 4.618, 1.633], [-3.079, 7.696, 1.633], [-3.079, 10.775, 1.633], [0.0, 1.539, 1.633], [0.0, 4.618, 1.633], [0.0, 7.696, 1.633], [1.539, 7.696, 2.721], [-1.539, 4.618, 2.721], [-1.539, 7.696, 2.721], [-1.539, 10.775, 2.721], [-4.618, 7.696, 2.721], [1.539, 4.618, 2.721], [-1.539, 3.079, 3.81], [-1.539, 6.157, 3.81], [-1.539, 9.236, 3.81], [-4.618, 6.157, 3.81], [1.539, 3.079, 3.81], [1.539, 6.157, 3.81], [3.079, 6.156, 4.9], [0.0, 3.078, 4.9], [0.0, 6.155, 4.901], [0.0, 9.23, 4.9], [-3.078, 6.154, 4.9], [-3.078, 9.233, 4.899], [-3.078, 10.772, 5.987], [-3.078, 4.612, 5.988], [-3.078, 7.693, 5.99], [-0.001, 1.54, 5.991], [0.001, 4.616, 5.992], [0.0, 7.692, 5.995], [-1.539, 10.769, 7.076], [1.543, 4.616, 7.08], [-4.618, 7.694, 7.08], [-1.54, 4.614, 7.081], [-1.537, 1.538, 7.087], [-1.54, 7.69, 7.085], [-4.621, 6.15, 8.165], [1.549, 6.153, 8.175], [1.544, 3.078, 8.173], [-1.541, 9.233, 8.173], [-1.544, 6.146, 8.177], [-1.541, 3.081, 8.18], [-3.095, 6.147, 9.26], [0.007, 6.146, 9.257], [0.005, 3.083, 9.261], [-3.073, 9.233, 9.269], [-3.066, 12.298, 9.27], [-0.007, 9.234, 9.27], [0.023, 1.532, 10.336], [-3.077, 7.676, 10.342], [-0.0, 7.683, 10.332], [-3.116, 4.626, 10.363], [0.016, 4.616, 10.352], [-3.066, 10.768, 10.377], [-1.557, 4.667, 11.41], [-4.601, 7.802, 11.432], [-1.523, 1.535, 11.412], [-1.53, 7.658, 11.454], [1.556, 4.595, 11.495], [-1.551, 10.679, 11.531], [-1.568, 3.094, 13.097], [-4.493, 9.213, 13.277], [-1.484, 6.161, 13.263], [1.477, 6.178, 13.276], [-1.643, 9.078, 13.326], [-5.292, 6.288, 13.318], [-0.046, 4.461, 14.249], [0.203, 7.975, 14.518], [-2.59, 7.388, 15.095], [-3.766, 4.272, 15.184], [-4.754, 6.388, 15.786], [-2.98, 9.639, 15.972], [-0.232, 6.211, 15.96], [-1.542, 3.472, 15.984], [2.134, 5.607, 15.786], [0.782, 2.559, 16.005], [-2.332, 7.231, 17.584], [-3.686, 4.298, 17.673], [1.003, 4.284, 17.742], [-0.752, 1.114, 17.584], [-1.336, 5.024, 17.904], [0.037, 8.121, 17.729], [-4.644, 6.462, 18.322], [-2.89, 9.514, 18.459], [2.046, 5.632, 19.488], [0.301, 2.532, 19.385], [-1.316, 7.015, 19.966], [-2.672, 3.991, 20.117], [-3.618, 7.735, 20.157], [-1.849, 11.03, 20.221], [-0.293, 4.835, 20.215], [1.042, 7.787, 20.103]]}, "structure_relaxed_in_r2scan": {"lattice_angstrom": [[3.079, 6.157, 0.0], [-6.157, 6.157, 0.0], [0.726, -3.305, 38.897]], "species": ["Ge", "Rh", "Ge", "Rh", "Rh", "Rh", "Ge", "Ge", "Ge", "Ge", "Rh", "Ge", "Rh", "Ge", "Rh", "Rh", "Si", "Si", "Si", "Si", "Si", "Si", "C", "C", "C", "C", "C", "C", "Si", "Si", "Si", "Si", "Si", "Si", "C", "C", "C", "C", "C", "C", "Si", "Si", "Si", "Si", "Si", "Si", "C", "C", "C", "C", "C", "C", "Si", "Si", "Si", "Si", "Si", "Si", "C", "C", "C", "C", "C", "C", "Si", "Si", "Si", "Si", "Si", "Si", "C", "C", "C", "C", "C", "C", "Si", "Si", "Si", "Si", "Si", "Si", "C", "C", "C", "C", "C", "C", "Si", "Si", "Si", "Si", "Si", "Si", "C", "C", "C", "C", "C", "C", "Si", "Si", "Si", "Si", "Si", "Si", "C", "C", "C", "C", "C", "C", "Si", "Si", "Si", "Si", "Si", "Si", "C", "C", "C", "C", "C", "C", "Si", "Si", "Si", "Si", "Si", "Si", "C", "C", "C", "C", "C", "C", "Si", "Si", "Si", "Si", "Si", "Si", "C", "C", "C", "C", "C", "C", "Si", "Si", "Si", "Si", "Si", "Si", "Rh", "Rh", "Rh", "Rh", "Rh", "Ge", "Ge", "Ge", "Ge", "Ge", "Rh", "Rh", "Rh", "Rh", "Ge", "Ge", "Rh", "Rh", "Rh", "Rh", "Ge", "Ge", "Ge", "Ge", "Ge", "Ge", "Ge", "Ge", "Rh", "Rh", "Rh", "Rh"], "cartesian_positions_angstrom": [[2.084, 6.642, -17.131], [-4.832, 5.782, -17.052], [0.774, 3.518, -16.732], [-0.281, 5.681, -16.979], [-3.024, 9.023, -16.856], [-1.585, 2.794, -16.886], [-2.606, 4.988, -16.367], [-0.77, 7.942, -16.262], [-3.737, 7.217, -15.21], [-2.641, 10.882, -15.085], [-0.201, 0.93, -14.732], [0.856, 5.571, -14.674], [-4.474, 9.347, -14.36], [-1.729, 3.168, -14.38], [-1.659, 6.036, -14.381], [-1.65, 8.934, -14.252], [0.156, 3.073, -12.599], [-5.74, 6.239, -12.562], [-3.223, 6.143, -12.52], [-0.203, 9.222, -12.494], [-3.086, 9.24, -12.457], [-0.25, 6.146, -12.508], [-3.068, 10.831, -11.464], [-0.014, 4.614, -11.468], [0.038, 1.577, -11.441], [0.001, 7.673, -11.448], [-3.089, 4.587, -11.418], [-3.083, 7.7, -11.383], [-1.515, 1.533, -10.378], [1.546, 4.655, -10.377], [-1.547, 4.59, -10.354], [-1.547, 10.782, -10.332], [-1.548, 7.687, -10.324], [-4.611, 7.723, -10.31], [1.542, 6.169, -9.269], [-1.534, 3.064, -9.267], [-1.538, 6.14, -9.26], [1.547, 3.115, -9.257], [-1.54, 9.236, -9.248], [-4.62, 6.164, -9.247], [0.003, 6.157, -8.174], [0.004, 3.087, -8.172], [0.006, 9.234, -8.17], [3.076, 6.161, -8.166], [-3.078, 6.155, -8.163], [-3.079, 9.245, -8.161], [0.002, 1.545, -7.082], [0.001, 7.695, -7.082], [0.001, 4.622, -7.079], [-3.078, 7.698, -7.079], [-3.074, 4.616, -7.078], [-3.077, 10.781, -7.074], [-1.538, 1.541, -5.99], [-1.538, 7.699, -5.989], [-4.618, 7.697, -5.989], [-1.537, 4.62, -5.988], [-1.537, 10.776, -5.988], [1.539, 4.619, -5.988], [-1.539, 3.08, -4.9], [-1.539, 6.16, -4.9], [-1.539, 9.237, -4.9], [-4.617, 6.158, -4.9], [1.539, 3.079, -4.9], [1.54, 6.158, -4.9], [3.079, 6.157, -3.81], [0.0, 3.079, -3.81], [0.0, 6.157, -3.81], [0.0, 9.236, -3.81], [-3.079, 6.157, -3.81], [-3.079, 9.236, -3.81], [0.0, 1.539, -2.721], [0.0, 4.618, -2.721], [0.0, 7.696, -2.721], [-3.079, 4.618, -2.721], [-3.079, 7.696, -2.721], [-3.079, 10.775, -2.721], [-1.539, 10.775, -1.633], [-4.618, 7.696, -1.633], [1.539, 4.618, -1.633], [1.539, 7.696, -1.633], [-1.539, 4.618, -1.633], [-1.539, 7.696, -1.633], [-4.618, 6.157, -0.544], [1.539, 3.079, -0.544], [1.539, 6.157, -0.544], [-1.539, 3.079, -0.544], [-1.539, 6.157, -0.544], [-1.539, 9.236, -0.544], [0.0, 9.236, 0.544], [-3.079, 6.157, 0.544], [-3.079, 9.236, 0.544], [3.079, 6.157, 0.544], [0.0, 3.079, 0.544], [0.0, 6.157, 0.544], [-3.079, 4.618, 1.633], [-3.079, 7.696, 1.633], [-3.079, 10.775, 1.633], [0.0, 1.539, 1.633], [0.0, 4.618, 1.633], [0.0, 7.696, 1.633], [1.539, 7.696, 2.721], [-1.539, 4.618, 2.721], [-1.539, 7.696, 2.721], [-1.539, 10.775, 2.721], [-4.618, 7.696, 2.721], [1.539, 4.618, 2.721], [-1.539, 3.079, 3.81], [-1.539, 6.157, 3.81], [-1.539, 9.236, 3.81], [-4.618, 6.157, 3.81], [1.539, 3.079, 3.81], [1.539, 6.157, 3.81], [3.078, 6.16, 4.9], [-0.0, 3.082, 4.899], [0.0, 6.159, 4.901], [0.0, 9.236, 4.9], [-3.078, 6.158, 4.9], [-3.078, 9.236, 4.899], [-3.078, 10.776, 5.984], [-3.078, 4.618, 5.986], [-3.078, 7.698, 5.988], [-0.002, 1.546, 5.988], [0.001, 4.62, 5.989], [0.0, 7.698, 5.991], [-1.54, 10.774, 7.072], [1.542, 4.625, 7.077], [-4.618, 7.701, 7.075], [-1.54, 4.622, 7.079], [-1.539, 1.546, 7.084], [-1.54, 7.695, 7.083], [-4.623, 6.157, 8.15], [1.547, 6.163, 8.166], [1.542, 3.086, 8.164], [-1.54, 9.237, 8.168], [-1.543, 6.154, 8.171], [-1.543, 3.09, 8.176], [-3.1, 6.157, 9.244], [0.009, 6.161, 9.254], [0.004, 3.097, 9.256], [-3.077, 9.242, 9.255], [-3.066, 12.314, 9.254], [-0.008, 9.241, 9.268], [0.02, 1.542, 10.328], [-3.08, 7.684, 10.329], [0.003, 7.694, 10.338], [-3.12, 4.642, 10.358], [0.013, 4.634, 10.346], [-3.074, 10.782, 10.356], [-1.563, 4.669, 11.406], [-4.606, 7.823, 11.416], [-1.515, 1.562, 11.428], [-1.54, 7.657, 11.446], [1.558, 4.622, 11.487], [-1.566, 10.673, 11.503], [-1.533, 3.138, 13.125], [-4.478, 9.222, 13.264], [-1.425, 6.197, 13.276], [1.518, 6.183, 13.281], [-1.734, 9.124, 13.302], [-5.252, 6.343, 13.333], [-0.006, 4.468, 14.284], [0.175, 7.979, 14.435], [-2.518, 7.289, 15.14], [-3.866, 4.204, 15.234], [-4.725, 6.392, 15.794], [-3.104, 9.519, 15.945], [-0.212, 6.235, 15.943], [-1.602, 3.485, 15.986], [2.171, 5.566, 15.782], [0.688, 2.526, 15.934], [-2.265, 7.233, 17.622], [-3.731, 4.24, 17.699], [0.967, 4.269, 17.71], [-0.728, 1.084, 17.588], [-1.37, 5.005, 17.924], [0.092, 8.103, 17.76], [-4.623, 6.44, 18.329], [-2.962, 9.469, 18.449], [2.014, 5.598, 19.469], [0.374, 2.503, 19.392], [-1.259, 6.97, 19.978], [-2.717, 3.96, 20.108], [-3.589, 7.663, 20.191], [-1.882, 10.998, 20.214], [-0.332, 4.748, 20.228], [1.081, 7.794, 20.125]]}}, {"contact_face": "(110)", "contact_strains_percent": [-4.2, -6.2], "area_angstrom2": 37.9, "formula": "C36Ge17Rh18Si41", "electron_barrier_eV": 0.51, "hole_barrier_eV": 1.71, "interface_energy_J_per_m2": 1.22, "rough_electron_barriers_at_the_semiconductors_upper_and_lower_faces_from_the_field_in_its_middle_eV": [0.88, 0.14], "k_mesh": [4, 4, 1], "largest_force_eV_per_angstrom": 0.077, "relaxation_settled": true, "thickest_mixed_layer_angstrom": 0.0, "contact_atoms": 35, "contact_atoms_over_3.6_angstrom_from_the_semiconductors": 23, "structure_from_the_learned_potential": {"lattice_angstrom": [[6.157, 0.0, 0.0], [0.0, 6.157, 0.0], [0.107, 2.458, 35.931]], "species": ["Ge", "Ge", "Rh", "Rh", "Ge", "Ge", "Rh", "Rh", "Ge", "Si", "Si", "Si", "Si", "Si", "C", "C", "C", "C", "Si", "Si", "Si", "Si", "C", "C", "C", "C", "Si", "Si", "Si", "Si", "C", "C", "C", "C", "Si", "Si", "Si", "Si", "C", "C", "C", "C", "Si", "Si", "Si", "Si", "C", "C", "C", "C", "Si", "Si", "Si", "Si", "C", "C", "C", "C", "Si", "Si", "Si", "Si", "C", "C", "C", "C", "Si", "Si", "Si", "Si", "C", "C", "C", "C", "Si", "Si", "Si", "Si", "C", "C", "C", "C", "Si", "Si", "Si", "Si", "Rh", "Rh", "Rh", "Rh", "Ge", "Ge", "Ge", "Ge", "Rh", "Rh", "Ge", "Ge", "Rh", "Rh", "Ge", "Ge", "Rh", "Rh", "Ge", "Ge", "Rh", "Rh", "Ge", "Ge", "Rh", "Rh"], "cartesian_positions_angstrom": [[2.302, 4.085, -15.181], [1.292, 1.574, -14.66], [0.562, 5.498, -14.22], [3.671, 2.357, -14.223], [4.28, 0.015, -13.634], [5.553, 3.466, -13.348], [2.975, 4.555, -12.263], [0.043, 1.348, -12.232], [2.802, 2.165, -12.026], [0.312, 5.203, -11.93], [4.549, 4.656, -10.448], [4.683, 1.551, -10.4], [1.328, 1.502, -10.296], [1.753, 4.592, -10.272], [4.626, 3.108, -9.313], [4.599, 0.016, -9.289], [1.525, 3.056, -9.238], [1.561, 6.149, -9.224], [3.094, 3.069, -8.179], [6.137, 3.095, -8.173], [6.141, 6.15, -8.174], [3.097, 0.016, -8.156], [6.148, 1.544, -7.095], [3.083, 4.617, -7.092], [6.147, 4.622, -7.082], [3.091, 1.548, -7.077], [1.537, 1.544, -5.996], [1.54, 4.619, -5.994], [4.614, 4.618, -5.984], [4.623, 1.541, -5.982], [1.539, 0.003, -4.908], [1.538, 3.08, -4.906], [4.617, 0.001, -4.9], [4.618, 3.08, -4.899], [3.079, 3.079, -3.81], [3.079, 0.0, -3.81], [6.157, 3.079, -3.81], [6.157, 0.0, -3.81], [3.079, 4.618, -2.721], [3.079, 1.539, -2.721], [6.157, 4.618, -2.721], [6.157, 1.539, -2.721], [4.618, 1.539, -1.633], [4.618, 4.618, -1.633], [1.539, 1.539, -1.633], [1.539, 4.618, -1.633], [4.618, 3.079, -0.544], [4.618, 0.0, -0.544], [1.539, 3.079, -0.544], [1.539, 0.0, -0.544], [0.0, 0.0, 0.544], [0.0, 3.079, 0.544], [3.079, 0.0, 0.544], [3.079, 3.079, 0.544], [0.0, 1.539, 1.633], [0.0, 4.618, 1.633], [3.079, 1.539, 1.633], [3.079, 4.618, 1.633], [1.539, 4.618, 2.721], [1.539, 1.539, 2.721], [4.618, 4.618, 2.721], [4.618, 1.539, 2.721], [1.539, 0.0, 3.81], [1.539, 3.079, 3.81], [4.618, 0.0, 3.81], [4.618, 3.079, 3.81], [3.074, 3.077, 4.901], [3.074, -0.002, 4.901], [6.162, 3.075, 4.899], [6.162, -0.001, 4.9], [0.008, 4.614, 5.988], [3.07, 4.615, 5.994], [0.009, 1.537, 5.994], [3.07, 1.536, 5.994], [4.622, 4.614, 7.061], [4.619, 1.536, 7.064], [1.535, 4.612, 7.098], [1.54, 1.536, 7.104], [4.628, 3.074, 8.134], [4.619, 6.153, 8.132], [1.529, 6.147, 8.202], [1.54, 3.078, 8.206], [3.106, 6.144, 9.259], [3.121, 3.09, 9.27], [6.116, 6.156, 9.289], [6.128, 3.087, 9.287], [3.194, 1.548, 11.051], [3.286, 4.614, 11.077], [6.045, 1.529, 11.128], [6.02, 4.644, 11.108], [1.582, 3.098, 11.944], [1.571, 6.12, 11.979], [4.426, 1.921, 13.087], [5.264, 5.226, 13.445], [3.085, -0.006, 13.828], [0.166, 3.078, 13.843], [2.447, 3.958, 14.627], [1.412, 1.386, 15.019], [3.814, 2.182, 15.48], [0.639, 5.287, 15.463], [4.456, -0.09, 16.091], [5.516, 3.561, 16.537], [3.141, 4.328, 17.109], [0.037, 1.276, 17.122], [2.369, 2.08, 17.604], [1.432, 5.724, 18.052], [3.73, 0.393, 18.639], [0.68, 3.484, 18.671], [4.534, 4.311, 19.168], [5.408, 1.814, 19.626], [3.098, 2.644, 20.138], [0.073, 5.737, 20.146]]}, "structure_relaxed_in_r2scan": {"lattice_angstrom": [[6.157, 0.0, 0.0], [0.0, 6.157, 0.0], [0.084, 2.559, 35.821]], "species": ["Ge", "Ge", "Rh", "Rh", "Ge", "Ge", "Rh", "Rh", "Ge", "Si", "Si", "Si", "Si", "Si", "C", "C", "C", "C", "Si", "Si", "Si", "Si", "C", "C", "C", "C", "Si", "Si", "Si", "Si", "C", "C", "C", "C", "Si", "Si", "Si", "Si", "C", "C", "C", "C", "Si", "Si", "Si", "Si", "C", "C", "C", "C", "Si", "Si", "Si", "Si", "C", "C", "C", "C", "Si", "Si", "Si", "Si", "C", "C", "C", "C", "Si", "Si", "Si", "Si", "C", "C", "C", "C", "Si", "Si", "Si", "Si", "C", "C", "C", "C", "Si", "Si", "Si", "Si", "Rh", "Rh", "Rh", "Rh", "Ge", "Ge", "Ge", "Ge", "Rh", "Rh", "Ge", "Ge", "Rh", "Rh", "Ge", "Ge", "Rh", "Rh", "Ge", "Ge", "Rh", "Rh", "Ge", "Ge", "Rh", "Rh"], "cartesian_positions_angstrom": [[2.27, 4.042, -15.208], [1.324, 1.569, -14.666], [0.584, 5.493, -14.197], [3.693, 2.362, -14.243], [4.313, 0.042, -13.527], [5.48, 3.523, -13.26], [2.941, 4.546, -12.276], [0.055, 1.378, -12.26], [2.702, 2.161, -12.104], [0.416, 5.26, -11.952], [4.548, 4.647, -10.494], [4.685, 1.548, -10.43], [1.334, 1.488, -10.296], [1.781, 4.582, -10.262], [4.626, 3.103, -9.336], [4.597, 0.007, -9.317], [1.53, 3.048, -9.243], [1.559, 6.137, -9.223], [3.103, 3.064, -8.187], [6.134, 3.091, -8.185], [6.133, 6.142, -8.185], [3.103, 0.011, -8.164], [6.146, 1.538, -7.101], [3.086, 4.611, -7.095], [6.143, 4.616, -7.086], [3.096, 1.543, -7.082], [1.538, 1.542, -6.004], [1.539, 4.617, -6.001], [4.614, 4.614, -5.986], [4.624, 1.539, -5.985], [1.539, 0.001, -4.912], [1.538, 3.078, -4.91], [4.618, -0.002, -4.901], [4.619, 3.078, -4.9], [3.079, 3.079, -3.81], [3.079, 0.0, -3.81], [6.157, 3.079, -3.81], [6.157, 0.0, -3.81], [3.079, 4.618, -2.721], [3.079, 1.539, -2.721], [6.157, 4.618, -2.721], [6.157, 1.539, -2.721], [4.618, 1.539, -1.633], [4.618, 4.618, -1.633], [1.539, 1.539, -1.633], [1.539, 4.618, -1.633], [4.618, 3.079, -0.544], [4.618, 0.0, -0.544], [1.539, 3.079, -0.544], [1.539, 0.0, -0.544], [0.0, 0.0, 0.544], [0.0, 3.079, 0.544], [3.079, 0.0, 0.544], [3.079, 3.079, 0.544], [0.0, 1.539, 1.633], [0.0, 4.618, 1.633], [3.079, 1.539, 1.633], [3.079, 4.618, 1.633], [1.539, 4.618, 2.721], [1.539, 1.539, 2.721], [4.618, 4.618, 2.721], [4.618, 1.539, 2.721], [1.539, 0.0, 3.81], [1.539, 3.079, 3.81], [4.618, 0.0, 3.81], [4.618, 3.079, 3.81], [3.075, 3.078, 4.907], [3.075, -0.001, 4.907], [6.16, 3.077, 4.906], [6.161, -0.0, 4.906], [0.005, 4.616, 5.991], [3.072, 4.617, 5.996], [0.007, 1.539, 5.998], [3.072, 1.538, 5.996], [4.621, 4.616, 7.074], [4.616, 1.537, 7.077], [1.535, 4.615, 7.102], [1.54, 1.538, 7.11], [4.621, 3.077, 8.152], [4.618, 6.153, 8.151], [1.531, 6.15, 8.202], [1.542, 3.082, 8.206], [3.097, 6.136, 9.269], [3.111, 3.094, 9.29], [6.125, 6.168, 9.297], [6.133, 3.079, 9.285], [3.176, 1.531, 11.078], [3.267, 4.644, 11.114], [6.038, 1.557, 11.141], [6.023, 4.635, 11.11], [1.6, 3.1, 11.954], [1.516, 6.129, 12.028], [4.417, 1.852, 13.112], [5.276, 5.162, 13.451], [3.097, -0.068, 13.844], [0.156, 3.014, 13.848], [2.452, 3.887, 14.568], [1.473, 1.366, 15.05], [3.832, 2.149, 15.5], [0.675, 5.265, 15.433], [4.511, -0.111, 16.062], [5.502, 3.582, 16.537], [3.124, 4.342, 17.046], [0.051, 1.301, 17.057], [2.354, 2.115, 17.609], [1.432, 5.744, 18.001], [3.744, 0.426, 18.574], [0.693, 3.517, 18.678], [4.526, 4.345, 19.098], [5.372, 1.867, 19.548], [3.112, 2.69, 20.138], [0.039, 5.819, 20.098]]}}], "notes_on_the_results": {"notes": ["the chemical potentials given are in the middle of the range that the two crystals allow; the search could add or remove atoms at those, as if from a reservoir, and the interface energy includes what that gained; had the two crystals been their only source, with pure elements left over, the same cells would give about 1.8 J/m², or less if those elements reacted in turn", "the learned potential has this contact's own cell up to 4% from r²SCAN's, so its choice of cells, and the strain energy that the interface energy rests on, are less sure"]}, "run_times": ["structure search with the learned potential PET-MAD, 2 runs (112 to 186 atoms): 714 to 820 s each on 16 vCPUs (AMD EPYC).", "r²SCAN relaxation in our DFT code, 2 runs (112 to 186 atoms): 96 to 186 s each on 16 vCPUs (AMD EPYC, Intel Xeon).", "r²SCAN single point in our DFT code (186 atoms): 565 s on 16 vCPUs (AMD EPYC).", "r²SCAN single point in our DFT code (112 atoms): 53 s on 16 vCPUs (AMD EPYC)."]}